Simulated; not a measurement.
{"material": "amorphous Si₆₆La₃₄ oxynitride with 15% N", "nominal_atomic_percent": {"La": 12.58, "N": 9.45, "O": 53.55, "Si": 24.42}, "how_its_cells_were_made": "The learned potential PET-MAD-S 1.6 cooled 6 melts of about 100 atoms (starting temperature 3900 to 4400 K) at 85 to 97 K/ps, with its pressure corrected to DFT's, to 45% of their starting temperature, and then to 300 K in a few ps. VASP, in r²SCAN+rVV10 without spin, then relaxed each glass's atoms and volume at 0 K. Springs kept the hot anions from pairing. So fast a quench leaves more disorder than a real glass has, and the composition may really crystallise or unmix.", "cell": "Number 6 of 6. One cell's values scatter about the glass's.", "atoms_in_the_cell": {"La": 12, "N": 10, "O": 53, "Si": 25}, "structure": {"method": "A learned potential's quench, last relaxed in r²SCAN+rVV10 by our DFT code.", "cubic_cell_side_angstrom": 11.202, "positions_angstrom": {"La": [[1.82, 4.94, 5.44], [10.33, 8.35, 4.81], [6.64, 4.25, 9.58], [5.6, 2.31, 1.46], [6.85, 5.85, 3.01], [11.05, 9.42, 1.12], [0.35, 0.73, 6.46], [4.32, 0.88, 5.6], [11.01, 1.27, 10.24], [10.9, 4.75, 9.08], [2.85, 7.14, 10.67], [1.35, 1.81, 2.47]], "N": [[2.22, 7.31, 5.79], [5.27, 0.39, 7.93], [2.34, 4.6, 7.97], [1.99, 10.08, 5.91], [9.75, 4.24, 4.29], [9.39, 2.7, 6.15], [9.07, 5.57, 2.0], [8.42, 1.81, 3.31], [7.05, 3.06, 7.54], [3.3, 8.86, 3.65]], "O": [[0.88, 5.69, 10.92], [3.85, 10.19, 1.34], [6.87, 10.51, 9.86], [4.86, 7.82, 5.73], [5.61, 2.17, 10.2], [9.5, 10.69, 10.53], [3.66, 6.13, 3.89], [11.13, 4.8, 6.69], [1.1, 3.11, 0.18], [0.66, 9.78, 3.49], [11.18, 6.37, 3.88], [0.18, 8.48, 7.3], [7.06, 4.24, 0.82], [11.01, 1.78, 4.29], [9.6, 10.44, 5.82], [0.42, 10.79, 8.63], [5.76, 0.98, 3.44], [5.1, 2.93, 5.44], [7.8, 9.42, 0.82], [8.71, 0.73, 7.73], [4.99, 4.38, 2.47], [1.94, 8.42, 1.26], [6.65, 6.85, 7.4], [8.95, 5.05, 10.44], [7.28, 0.51, 5.49], [2.68, 5.15, 1.4], [7.71, 10.38, 3.29], [2.6, 0.37, 3.87], [5.29, 8.89, 8.33], [4.28, 7.55, 1.21], [6.66, 5.01, 5.5], [3.48, 2.25, 8.7], [2.27, 2.32, 6.35], [3.84, 0.17, 10.23], [8.78, 5.38, 6.92], [1.52, 0.06, 0.47], [2.63, 3.73, 3.56], [0.35, 8.45, 10.13], [5.05, 4.55, 7.51], [7.35, 9.81, 7.29], [3.46, 1.58, 1.25], [4.34, 5.18, 9.93], [4.0, 6.79, 8.02], [7.78, 0.84, 0.8], [9.36, 2.88, 8.92], [9.33, 2.98, 0.91], [9.4, 8.57, 2.67], [0.78, 2.45, 8.42], [6.71, 7.99, 2.72], [2.26, 8.81, 8.37], [0.29, 4.41, 2.18], [10.4, 0.77, 1.58], [8.16, 7.11, 5.06]], "Si": [[1.82, 8.62, 6.76], [4.63, 1.24, 9.25], [0.66, 9.2, 8.77], [9.58, 2.51, 4.42], [1.22, 4.58, 0.83], [5.2, 7.63, 7.33], [9.01, 1.57, 1.68], [9.74, 4.39, 6.0], [7.26, 0.6, 3.86], [8.54, 2.36, 7.62], [8.68, 4.53, 0.75], [2.25, 2.9, 7.89], [2.11, 10.05, 4.2], [3.15, 0.17, 0.48], [7.98, 10.66, 11.01], [6.0, 3.75, 6.44], [3.85, 5.19, 8.39], [3.42, 8.71, 1.92], [10.35, 5.27, 3.03], [7.86, 9.03, 2.4], [3.51, 4.84, 2.8], [6.18, 10.27, 8.38], [7.56, 6.21, 6.21], [3.53, 7.57, 4.74], [8.26, 10.91, 6.54]]}}, "density": {"method": "The volume that VASP's r²SCAN+rVV10 gave after the learned potential's quench.", "known_error": "It was 4% from the measured density (root mean square) in 45 oxide glasses and dense films.", "g_per_cm3": 3.97}, "thermal_conductivity": {"method": "Calculated by the harmonic theory of Allen and Feldman, in r²SCAN+rVV10 without spin, by our plane-wave PAW DFT code. That relaxed the cell's atoms again at its volume, to 0.003 eV/Å, and found its force constants by perturbation theory, at 500 eV and Γ. They were interpolated to 4×4×4 wavevectors, with the long-ranged forces of the Born charges. A mode's diffusivity sums its couplings to the others by the heat flux, and we gave that sum's delta function a Gaussian's standard deviation of 1.3 meV, which is four spacings of the lower half of the modes. The modes have Bose–Einstein statistics, and the structure is frozen at every temperature. Anharmonicity, the long free paths of sound waves, any electrons' heat and a film's interfaces are left out.", "known_error": "It usually reads low, and it failed its check on films. For about 55 bulk oxide glasses at room temperature, it gave a median 0.8 of the measured value, and 0.65 to 1.1 for eight in ten. About a quarter of those were measured as diffusivities, which we multiplied by our own heat capacities. For 19 oxide and nitride films the median was 0.8 too, but that range was 0.5 to 1.6, and it predicted the changes between one laboratory's films no better than assuming none. In–Zn and In–Ga–Zn oxides read 0.45 to 0.75, and no oxide of Hf or Zr could be checked. Other temperatures are nearly unchecked, and the cold values can be much lower still, as Si₃N₄'s was at 100 K.", "at_300_k_w_per_m_k": 0.664, "along_x_y_and_z_at_300_k_w_per_m_k": [0.57, 0.653, 0.769], "by_temperature_w_per_m_k": {"100 K": 0.353, "150 K": 0.473, "200 K": 0.557, "250 K": 0.618, "300 K": 0.664, "400 K": 0.727, "500 K": 0.767, "600 K": 0.792}}, "dielectric_response": {"method": "Perturbation theory in r²SCAN+rVV10 by our DFT code, on a shifted 2×2×2 mesh, with the ions' part from the harmonic modes at Γ. One soft mode can dominate that part in a cell.", "known_error": "These weren't themselves checked against measurements. In 356 oxide cells both constants were a median 2% above those of a method in VASP, whose static constant erred by about 25% against measured oxides. That one was 1.6 to 1.8 times too high for five of nine films with much La or Zr, and only 0.4 to 0.6 of the four highest measured constants, those of Nb₂O₅, SrTa₂O₆, LaLuO₃ and a bismuth borate.", "electronic_dielectric_constant": 3.13, "static_dielectric_constant": 10.7, "mean_born_charges_e": {"La": 3.99, "N": -2.27, "O": -1.97, "Si": 3.17}}, "run_times": ["r²SCAN+rVV10 relaxation, perturbation theory with a field and Allen–Feldman sums in our DFT code (100 atoms): 524 s on 16 vCPUs (AMD EPYC)."]}